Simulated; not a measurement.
{"material": "amorphous Zr₇₇Ti₁₆B₇", "nominal_atomic_percent": {"B": 7.0, "Ti": 16.0, "Zr": 77.0}, "how_its_cells_were_made": "The learned potential PET-MAD-S 1.6 cooled 6 melts of about 100 atoms (starting temperature 3700 to 4200 K) at 110 to 1000 K/ps, with its pressure corrected to DFT's, to 45% of their starting temperature, and then to 300 K in a few ps. VASP, in r²SCAN at one k-point, without spin, then relaxed each glass's atoms and volume at 0 K. So fast a quench leaves more disorder than a real glass has, and the composition may really crystallise or unmix.", "cell": "Number 2 of 6. One cell's values scatter about the glass's.", "atoms_in_the_cell": {"B": 8, "Ti": 16, "Zr": 78}, "structure": {"method": "A learned potential's quench, relaxed in r²SCAN by VASP.", "cubic_cell_side_angstrom": 12.904, "positions_angstrom": {"B": [[9.33, 1.16, 6.24], [7.88, 11.06, 5.12], [3.21, 8.12, 1.3], [10.64, 2.89, 12.48], [6.75, 7.75, 6.72], [9.15, 12.89, 11.04], [7.47, 0.03, 10.86], [4.48, 5.29, 12.77]], "Ti": [[8.26, 3.81, 1.38], [1.79, 0.02, 4.9], [2.78, 4.45, 1.25], [4.38, 1.75, 6.57], [3.43, 1.6, 9.13], [3.58, 12.27, 10.62], [2.6, 11.67, 2.58], [1.04, 1.18, 7.52], [7.11, 4.76, 3.48], [7.18, 5.68, 7.57], [4.46, 9.95, 9.47], [11.11, 1.33, 7.58], [7.98, 7.19, 2.51], [6.53, 3.44, 5.69], [4.41, 0.73, 4.01], [10.18, 10.52, 11.96]], "Zr": [[4.96, 9.7, 1.86], [9.62, 9.43, 4.22], [7.06, 0.4, 5.79], [12.55, 10.81, 4.05], [8.19, 12.75, 0.38], [9.33, 2.88, 4.45], [8.42, 2.35, 11.77], [7.79, 9.34, 0.59], [12.53, 7.67, 3.84], [10.64, 6.2, 8.7], [12.83, 0.3, 2.22], [0.32, 3.69, 3.23], [5.34, 3.28, 0.95], [10.54, 2.31, 1.91], [0.55, 6.94, 8.56], [3.28, 12.0, 7.39], [11.95, 5.08, 5.52], [8.5, 1.04, 8.74], [10.29, 5.4, 2.85], [2.4, 4.21, 8.77], [6.15, 2.9, 8.59], [11.72, 8.23, 6.36], [5.0, 6.43, 1.91], [6.69, 8.89, 4.55], [3.04, 8.68, 3.87], [2.08, 0.56, 12.78], [8.84, 6.51, 5.29], [11.15, 0.51, 12.38], [0.58, 1.83, 10.4], [12.58, 3.89, 7.98], [4.32, 8.47, 6.95], [3.39, 7.03, 9.57], [7.3, 6.01, 12.78], [0.08, 3.07, 0.25], [4.2, 3.83, 3.89], [11.08, 12.42, 9.57], [12.13, 1.53, 5.11], [11.44, 9.49, 9.25], [6.99, 1.7, 2.95], [9.3, 7.92, 11.07], [4.69, 11.06, 4.91], [2.33, 6.64, 12.41], [0.05, 4.98, 10.86], [1.7, 9.36, 9.52], [10.56, 8.13, 1.13], [10.71, 2.81, 10.09], [2.94, 10.11, 12.45], [8.3, 4.88, 10.05], [5.94, 11.08, 11.76], [6.48, 7.8, 9.42], [1.57, 9.6, 6.28], [6.72, 10.31, 7.31], [2.11, 6.21, 3.0], [4.52, 4.93, 7.22], [5.3, 6.39, 4.98], [5.54, 1.39, 11.35], [2.54, 1.79, 2.45], [9.52, 11.59, 6.93], [9.7, 12.68, 4.07], [0.85, 9.03, 1.54], [12.54, 8.07, 11.58], [3.02, 3.37, 11.66], [9.37, 3.7, 7.13], [8.92, 8.46, 7.57], [10.24, 5.22, 12.51], [12.73, 6.07, 1.09], [7.07, 11.54, 2.9], [4.83, 12.81, 1.1], [2.05, 6.35, 6.01], [5.78, 12.69, 8.86], [5.06, 7.93, 12.13], [8.31, 10.8, 9.89], [10.62, 11.09, 1.66], [12.53, 11.58, 6.9], [1.1, 12.0, 9.54], [0.1, 11.08, 12.35], [5.28, 4.94, 10.51], [1.95, 3.15, 5.73]]}}, "density": {"method": "The volume that VASP's r²SCAN gave after the learned potential's quench.", "known_error": "Against 31 measured amorphous metals it was 3% high on average, and its root-mean-square error in a change was 9%.", "g_per_cm3": 6.16}, "resistivity": {"method": "Calculated by the Kubo–Greenwood formula, in r²SCAN without spin, by our plane-wave PAW DFT code, at 500 eV on a shifted 3×3×3 mesh. The formula's delta function is broadened to a half-width of 0.1 eV at 1/e of its height. The conductivity is averaged over the axes. The structure is VASP's relaxed one, with no thermal motion, so the temperature enters only by the Fermi function. Spin–orbit coupling, localisation beyond the cell, and a real sample's impurities, voids and surfaces are left out.", "known_error": "It narrowly missed our bar on 93 measured amorphous metals with under 40% of Mn, Fe and Co. It was about 10% low on average, and the root-mean-square error of the logarithm was 26% (32% among films), against 53% for one constant. By a split made afterwards, the 71 that are based on transition metals give 21% against 28%, with 83% of clearly different pairs in the right order, where our bar is 85%. All ten that measure over 300 µΩ cm came out at 0.4 to 0.7 of that. Only one of the 93 held nitrogen, and none was a boride or phosphide of an early transition metal.", "cautions": ["Some of these results are doubtful; see the notes after them."], "at_300_k_microohm_cm": 161.0, "at_other_broadenings_microohm_cm": {"0.05 eV": 160.0, "0.2 eV": 159.0, "0.4 eV": 149.0}, "notes_on_the_results": {"cautions": ["In this cell, Bragg reflections are stronger than in most of our glasses, and such partial order can lower the resistivity.", "In this cell, the program found no broadening at which the conductivity is level at 300 K.", "Among the checked alloys that were calculated at 100 to 200 µΩ cm, one constant did as well as this method (22%), so a small difference from another such alloy may not be real."]}}, "density_of_states": {"method": "Our sums over the same levels, in r²SCAN without spin, by our plane-wave PAW DFT code, each broadened by exp(−x²/s²) with s = 0.15 eV, and counting both spins.", "known_error": "It wasn't checked against measurements. A measured Sommerfeld coefficient is larger than the bare one, by the electrons' coupling to vibrations and spins.", "at_the_fermi_level_per_ev_and_atom": 1.1}, "run_times": ["r²SCAN ground state and Kubo–Greenwood sums in our DFT code (102 atoms): 378 s on 16 vCPUs (AMD EPYC)."]}